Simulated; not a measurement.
{"formula": "La2BiO5", "space_group": "C2", "property": "refractive index and optical absorption", "method": {"name": "r²SCAN by independent particles, moved to HSE06's gap, without excitons, local fields, phonons or spin–orbit coupling", "program": "dft", "known_error": "In our tests on 54 crystals with direct gaps over 1.2 eV, it missed the refractive index measured below the gap by 3% on average, while Abbe numbers were about a quarter too high, and absorption near the edge was often only half the measured."}, "notes": ["If p, d or f levels of Bi form a band edge, spin–orbit coupling mixes them, which can brighten a weak or forbidden transition, though not one that parity forbids, and can shrink the spread between polarisations. r²SCAN misplaces the f levels of La, so the transitions from or to them are unreliable.", "The onsets share the error of HSE06's gap. In our tests on 150 semiconductors to which it gave 1 to 4 eV, HSE06 missed the measured gap by 0.3 eV on average, and was up to about 1 eV too narrow in ionic ones.", "Coordinates of k are in the reciprocal axes of the conventional cell.", "The remaining notes are on the crystal's structure and ground state.", "The gap in r²SCAN is typically 20 to 30% too narrow, by our tests."], "values": {"refractive_index_at_long_wavelengths": 2.12, "electronic_permittivity": 4.51, "refractive_index_at_589_nm": 2.24, "refractive_index_at_589_nm_by_polarisation": {"at 30° from a": 2.22, "nearly perpendicular to the ac plane": 2.25, "at 35° from c": 2.25}, "birefringence_at_long_wavelengths": 0.051, "birefringence_at_589_nm": 0.038, "abbe_number": null, "onset_of_direct_absorption_at_1_per_μm_eV": 2.57, "onset_above_band_gap_eV": 0.56, "onset_of_direct_absorption_at_10_per_μm_eV": 2.89, "direct_absorption_at_589_nm_per_μm": 0, "efficiency_of_an_ideal_solar_cell_0.5_μm_thick_by_direct_absorption_percent": 8.6}, "structure": {"cell": {"a": 5.684, "b": 17.007, "c": 5.613, "beta": 93.78}, "sites": [["La", "2a", 0, 0, 0], ["La", "2a", 0, 0.3247, 0], ["La", "2a", 0, 0.6618, 0], ["La", "2b", 0, 0.1633, 0.5], ["Bi", "2b", 0, 0.5115, 0.5], ["Bi", "2b", 0, 0.8074, 0.5], ["O", "4c", 0.1604, 0.4259, 0.7336], ["O", "4c", 0.2351, 0.7451, 0.2615], ["O", "4c", 0.2383, 0.585, 0.7373], ["O", "4c", 0.248, 0.5518, 0.2616], ["O", "4c", 0.2495, 0.2531, 0.2448]], "relaxed_in": "r²SCAN", "starting_structure": "a calculated one from the Materials Project"}, "ground_state": {"method": "r²SCAN", "program": "dft", "energy_above_hull_meV_per_atom": 109, "magnetic_order": "none"}, "notes_on_the_results": {"notes": ["Every transition is moved up by 0.90 eV, which makes the least direct gap 2.50 eV, as in HSE06. The band gap in HSE06 is 2.01 eV, and without phonons nothing is absorbed between the two.", "The transition across r²SCAN's least direct gap, at the zone-boundary point k = (0, 1, 0), is weak: its Kane energy 2|p|²/m is 0.06 eV, as a mean over polarisations. That is summed over the 2 transitions within about 0.03 eV of the lowest. No transition at that point up to 3.0 eV higher has a mean Kane energy of 1 eV.", "Some polarisation reaches 1 per μm at 2.54 eV, and at 2.63 eV all of them do, a spread of 0.08 eV. The first polarisation lies along b and the last at 21° from c, 90° apart.", "Up to 9 eV, the mean ε₂, smoothed, has peaks of 1.7 at 3.0 eV, 2.0 at 5.0 eV, 4.9 at 7.0 eV and 5.2 at 8.4 eV.", "The mean index rises by 0.2041 from 656 to 486 nm, for an Abbe number of 6.1, which doesn't count, since the crystal absorbs at or near those wavelengths.", "Sunlight (AM1.5G) offers 14.5 mA/cm² above the band gap of 2.01 eV, of which a film 500 nm thick on a mirror, with no reflection at its front, absorbs 5.6 by direct transitions. With only the radiative loss of a perfect absorber with that gap, a film's efficiency would be 8.6%. With so indirect a gap a real film also absorbs with a phonon's help, as silicon does, and could be far more efficient.", "The remaining notes are on the crystal's structure and ground state.", "The crystal's relaxation began in space group P1 with 16 atoms in the primitive cell, and ended within 0.03 Å of the higher symmetry of space group C2."]}, "run_times": {"this_property": ["HSE06 single point with band energies (16 atoms, 75 k-points, bands at 8 k-points): 75 s on 32 vCPUs (AMD EPYC).", "r²SCAN single point with independent-particle optics, 2 runs (16 atoms, 72 k-points): 22 s (1 k-point for the optics, 73 empty bands) and 5.7 min (103 empty bands) on 16 vCPUs (AMD EPYC).", "Together these used 2.3 vCPU-hours."]}}